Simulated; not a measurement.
{"property": "XPS core-level shifts at a defect", "host": "Hf₀.₅Zr₀.₅O₂ in hafnia's polar orthorhombic form, with Hf and Zr in alternate (001) planes", "formula": "HfZrO4", "space_group": "Pc", "defect": "Sr on a site of Hf next to Sr on a site of Hf", "symbol": "Sr_Hf–Sr_Hf(-2)", "charge": -2, "series": ["Core-level shifts of Sr in Hf₀.₅Zr₀.₅O₂ in hafnia's polar orthorhombic form, with Hf and Zr in alternate (001) planes", "Core-level shifts of the host's atoms around a guest on a site of Hf next to Sr on a site of Hf in Hf₀.₅Zr₀.₅O₂ in hafnia's polar orthorhombic form, with Hf and Zr in alternate (001) planes"], "method": "Every value is calculated by DFT, and not measured, in the plane-wave PAW program VASP 6.6.1. The cell has 144 sites, on a lattice from r²SCAN in our DFT code, with one mean-value k-point, a cutoff of 410 eV and the PAW files Hf_sv_GW, O, Sr_sv and Zr_sv. The start is the lowest state of this charge in an earlier search of many sites, shapes and spins, in r²SCAN and HSE06. Its relaxation is in the meta-GGA r²SCAN, as a closed shell. That state's bonds, charges and core levels are used to choose at most three atoms, within 5.5 Å of the defect. On that structure, r²SCAN, the screened hybrid HSE06 and the GGA PBEsol give each one's binding energy as the difference of two total energies (ΔSCF), without and with a whole core hole. Its electron leaves the cell, the valence electrons relax, and the atoms and the other core electrons are held. The hole has no spin, and there is no spin–orbit coupling. Such an energy holds a constant of the PAW file, so only its shift is given, from a reference in the same supercell. Our own code aligns each cell with the perfect one by its far atoms' core levels, and takes out the potential of a charged defect's images, as Kumagai and Oba's point charges (Phys. Rev. B 89, 195205) in the crystal's calculated static permittivity. Bader charges are from critic2, with the smooth valence density summed in the whole density's basins, so they can differ from all-electron ones. The warm-ups start from neutral atoms' density, which in a charged cell draws a harmless warning from VASP's mixer (BRMIX).", "definitions": "A positive shift is to a higher binding energy. It's that between two peaks of one sample, with one Fermi level, in the limit of few defects. A defect that moves the Fermi level also moves all the peaks together, which isn't counted. A charged defect's own potential is counted, with no screening by free carriers or by a nearby defect of the other sign. The initial-state part is from the Kohn–Sham core level in the ground state, and the screening part is the rest, which is negative where the electrons screen the hole better than at the reference. The final state is the one that an SCF with a closed shell reached, and there are no satellites, widths or intensities. Few atoms lie beside a dilute defect, so a shift doesn't show that its peak could be seen. A small v is a vacancy.", "lab_check": "This method missed its lab check, whose mark was a mean miss of 25%. On 36 shifts of a host's atom with one or two known bonds changed, r²SCAN's mean miss was 0.63 eV, or 56% of the measured shifts' mean size (59% in HSE06 and 52% in PBEsol). Of the 34 that were measured at 0.3 eV or more, it gave 33 the right sign and 1 almost no shift, but it gave the smaller shift of Si–H in silicon the wrong sign. All are lines of O, C, Si, Ge or As, so no metal's line was checked, and none was measured at a lone defect in a bulk crystal. They are of the same bond at a surface, at an interface or in a film, where its strain, screening and charge differ. Our shift was too large in 13 of the 14 where our defect was charged (mostly O–H), and too small in 15 of the 22 where it was neutral. On 6 shifts between two forms of a guest, mostly in heavily doped or implanted samples, r²SCAN's mean miss was 2.55 eV (89%), with every sign right. Most of that miss is from two shifts in SiO₂ between forms of opposite charge, which it made about 2.5 times too large.", "known_error": "In our tests in r²SCAN, a cell about twice as large moved 35 shifts at 16 charged defects by a mean 0.02 eV (1.5% of their mean size) and at most 0.08, and 12 shifts at 6 neutral ones by a mean 0.04 eV (6%) and at most 0.15, at a deep defect in silicon. A cutoff of 600 eV with harder PAW files for the light elements moved 20 shifts by a mean 0.01 eV (0.7%). Like atoms' core levels in the perfect cells differ by up to 0.04 eV, and mostly by under 0.01, so a shift of under 0.1 eV means little. Searching 61 defects again, with three times the random moves, found a lower state at 7 of their 183 stable charges (4%).", "lines": [{"line": "Sr 3d", "atom": "Sr1", "which": "the defect's own Sr", "neighbours_in_r²SCAN": "8 O at 2.23 to 2.73 Å", "Bader_charge_in_r²SCAN_e": 1.57, "against": "the line of Sr_Hf(-2) in the same crystal", "shift_eV": {"r²SCAN": 0.08, "HSE06": 0.11, "PBEsol": 0.06}, "agreement_between_methods": "The three methods don't settle the sign, as at least one is within 0.1 eV of zero. They span 0.05 eV.", "parts_in_r²SCAN_eV": {"initial_state": 0.09, "screening": -0.01}, "alignment_and_images_included_in_r²SCAN_eV": -0.04, "reference_sites_in_r²SCAN": [{"neighbours": "8 O at 2.26 to 3.09 Å", "Bader_charge_e": 1.58}]}, {"line": "Sr 3d", "atom": "Sr2", "which": "the defect's own Sr", "neighbours_in_r²SCAN": "8 O at 2.34 to 3.07 Å", "Bader_charge_in_r²SCAN_e": 1.6, "against": "the line of Sr_Hf(-2) in the same crystal", "shift_eV": {"r²SCAN": 1.05, "HSE06": 1.08, "PBEsol": 0.99}, "agreement_between_methods": "The three methods agree on the sign. They span 0.09 eV, or 9% of their mean size.", "parts_in_r²SCAN_eV": {"initial_state": 1.04, "screening": 0.01}, "alignment_and_images_included_in_r²SCAN_eV": -0.04, "reference_sites_in_r²SCAN": [{"neighbours": "8 O at 2.26 to 3.09 Å", "Bader_charge_e": 1.58}]}, {"line": "O 1s", "atom": "O5", "which": "the O whose bonds the defect changes most, or one of several such, which is on or near a site of its own, 2.3 Å from the nearest part of the defect", "neighbours_in_r²SCAN": "1 O at 1.50 Å, 1 Zr at 2.11 Å, 2 Sr at 2.34 to 2.47 Å and 1 Hf at 2.81 Å", "Bader_charge_in_r²SCAN_e": -0.72, "against": "the line of O on the same kind of site in the perfect crystal", "note": "With the hole the lowest empty level lies only 0.13 eV in r²SCAN and 0.10 eV in PBEsol above the highest filled one, at this k-point. So some charge may have fallen towards that hole, or another final state may lie close by, and this shift is less sure.", "shift_eV": {"r²SCAN": 2.39, "HSE06": 2.65, "PBEsol": 2.19}, "shift_from_the_mean_line_of_all_its_sites_eV": {"r²SCAN": 2.17, "HSE06": 2.41, "PBEsol": 1.96}, "agreement_between_methods": "The three methods agree on the sign. They span 0.46 eV, or 19% of their mean size.", "parts_in_r²SCAN_eV": {"initial_state": 2.38, "screening": 0.01}, "alignment_and_images_included_in_r²SCAN_eV": -0.36, "reference_sites_in_r²SCAN": [{"share": 0.25, "neighbours": "2 Hf at 2.12 to 2.24 Å and 2 Zr at 2.15 to 2.26 Å", "Bader_charge_e": -1.34, "shift_from_the_mean_eV": 0.21}, {"share": 0.25, "neighbours": "2 Hf at 2.13 to 2.25 Å and 2 Zr at 2.13 to 2.26 Å", "Bader_charge_e": -1.34, "shift_from_the_mean_eV": 0.23}, {"is_this_atom's": true, "share": 0.25, "neighbours": "2 Hf at 2.04 to 2.13 Å and 1 Zr at 2.17 Å", "Bader_charge_e": -1.32, "shift_from_the_mean_eV": -0.22}, {"share": 0.25, "neighbours": "2 Zr at 2.04 to 2.16 Å and 1 Hf at 2.13 Å", "Bader_charge_e": -1.32, "shift_from_the_mean_eV": -0.22}]}], "structure_in_r²SCAN": {"shape": "One Sr lies 0.42 Å from a 7-fold site of Hf, with 8 O at 2.23 to 2.73 Å. One Sr lies on a 7-fold site of Hf, with 8 O at 2.34 to 3.07 Å. Those two atoms are 3.68 Å apart. Of the host's other atoms, these have drawn together: Hf–O from 3.55 to 2.81 Å and O–O from 2.54 to 1.50 Å.", "largest_force_eV_per_Å": 0.03, "triplet_above_the_closed_shell_at_this_structure_and_k_point_eV": 3.37, "nearest_and_most_shifted_atoms": {"columns": "atom, x, y and z (Å from the defect's middle), Bader charge (e), and initial-state shift (eV; O 1s, Sr 3d and Zr 3d) from its own site in the perfect crystal, or for one of the defect's own atoms from its reference", "rows": ["Sr1 -1.412 -1.179 0.099 +1.57 +0.09", "Sr2 1.412 1.179 -0.099 +1.60 +1.04", "O3 -2.005 0.694 -0.948 -1.32 -0.79", "O4 -2.684 -2.493 1.373 -1.33 -0.61", "O5 0.715 -1.063 -0.861 -0.72 +2.38", "O6 0.022 2.511 1.233 -1.33 -0.69", "O7 -0.394 -0.167 1.982 -1.32 -0.61", "O8 3.411 0.253 -0.990 -1.32 -0.64", "O9 -2.811 -2.440 -1.419 -1.33 -0.48", "O10 2.196 0.329 2.031 -1.31 -0.77", "O11 -0.135 2.510 -1.460 -1.34 -0.66", "O12 0.212 -2.405 -1.293 -0.78 +2.36", "O13 2.761 2.850 -1.434 -1.35 -0.68", "O14 2.837 2.803 1.216 -1.33 -0.56", "O15 0.191 -2.784 1.287 -1.34 -0.76", "O16 -3.096 0.342 1.626 -1.36 -0.14", "Zr17 1.201 -1.331 2.516 +2.63 -0.71"]}, "references": {"Sr_Hf(-2)": "One Sr lies on a 7-fold site of Hf, with 8 O at 2.26 to 3.09 Å."}, "primitive_cell_Å": ["0.0000 5.0511 0.0000", "-0.0077 0.0000 5.0781", "5.2654 0.0000 -0.0080"], "supercell_matrix": [[-2, 1, -1], [1, -2, -1], [-1, -2, 1]], "nearest_image_Å": 12.5}, "run_times": ["r²SCAN relaxation in VASP, with core levels and a triplet's single point, 2 runs (144 atoms): 1,385 to 1,396 s each on 16 vCPUs (AMD EPYC, Intel Xeon).", "r²SCAN relaxation of the perfect cell in VASP, with core levels (144 atoms): 748 s on 16 vCPUs (AMD EPYC).", "r²SCAN single point in VASP, and its Bader charges in critic2, 3 runs (144 atoms): 196 to 576 s each on 16 vCPUs (AMD EPYC).", "r²SCAN single points without a core hole and with each, in VASP, from a semilocal warm-up, 3 runs (144 atoms): 310 to 1,161 s each on 16 vCPUs (AMD EPYC, Intel Xeon).", "HSE06 single point without a core hole, in VASP, from a semilocal warm-up, 3 runs (144 atoms): 1,276 to 1,758 s each on 16 vCPUs (AMD EPYC).", "HSE06 single point with a core hole, in VASP, from a semilocal warm-up, 8 runs (144 atoms): 953 to 1,804 s each on 16 vCPUs (AMD EPYC, Intel Xeon).", "PBEsol single points without a core hole and with each, in VASP, from a semilocal warm-up, 3 runs (144 atoms): 391 to 699 s each on 16 vCPUs (AMD EPYC).", "PBEsol single point without a core hole, in VASP, from a semilocal warm-up (144 atoms): 122 s on 16 vCPUs (AMD EPYC)."]}